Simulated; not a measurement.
{"formula": "Ba3(VO)2(PO4)4", "space_group": "P-1", "property": "point defect", "of": {"defect": "interstitial H"}, "method": {"name": "r²SCAN supercell at one k-point, searched from several starting structures in PBEsol, corrected for its size, and set against HSE06's band edges", "program": "VASP 6.6.1, with our DFT code for the band edges and the permittivity, and pydefect 0.10.1 for the correction"}, "notes": ["Charges from +1 to −1 were calculated, in a supercell of 81 atoms whose images lie 10.8 Å apart. There, at one mean-value k-point, away from Γ, VASP relaxed nine defect structures with PBEsol, and then, with r²SCAN, the best at each charge that the defect held. A relaxation stops, often at its first step in the second functional, once it is predicted to gain under 4 meV more in the first or 8 meV in the second, and that gain is counted. One that runs out of steps may have up to 50 meV left. The size correction (after Kumagai and Oba) uses a static permittivity of 8.5 to 15.4 by axis.", "Only its likeliest places were calculated, so a lower one may have been missed. Only the nearest neighbours are listed, so longer bonds may be left out.", "The remaining notes are on the crystal's structure and ground state.", "The gap in r²SCAN is typically 20 to 30% too narrow, by our tests."], "caution": "Some of these results are doubtful; see the notes after them.", "values": {"stable_charges": null, "transition_levels": null, "formation_energy_with_fermi_level_at_valence_band_top_eV": null, "formation_energy_with_fermi_level_in_mid_gap_eV": null}, "structure": {"cell": {"a": 4.747, "b": 8.826, "c": 9.494, "alpha": 89.07, "beta": 77.82, "gamma": 79.05}, "sites": [["Ba", "1a", 0, 0, 0], ["Ba", "2i", 0.421, 0.7863, 0.412], ["V", "2i", 0.2522, 0.5998, 0.7682], ["P", "2i", 0.1906, 0.6288, 0.1348], ["P", "2i", 0.2879, 0.1492, 0.2873], ["O", "2i", -0.0031, 0.7548, 0.2378], ["O", "2i", 0.0055, 0.2041, 0.2263], ["O", "2i", 0.0543, 0.4826, 0.1317], ["O", "2i", 0.2042, 0.1006, 0.4431], ["O", "2i", 0.2399, 0.5433, 0.6098], ["O", "2i", 0.2689, 0.6865, 0.9831], ["O", "2i", 0.4417, 0.2886, 0.2932], ["O", "2i", 0.4748, 0.575, 0.1959], ["O", "2i", 0.4717, 0.0162, 0.1895]], "relaxed_in": "r²SCAN", "starting_structure": "a guess, made by putting other elements into another crystal's structure, and relaxing or resizing it with learned potentials"}, "ground_state": {"method": "r²SCAN", "program": "our DFT code", "energy_above_hull_meV_per_atom": 0, "magnetic_order": "none"}, "notes_on_the_results": {"notes": ["The band edges are HSE06's, by our DFT code, 3.2 eV apart. Aligned by the mean electrostatic potential, HSE06's valence-band top lies 0.78 eV below r²SCAN's, and its conduction-band bottom 0.48 eV above r²SCAN's, whose gap is 1.95 eV with the supercell's settings. Unless it is said below, a deep level stays put while those edges move, so its depth changes by that edge's shift.", "The defect's levels aren't settled, since at a charge of −1 a run didn't finish or didn't settle.", "The study goes on without counting those runs of the defect, so none of the numbers below is settled. That leaves no calculated state at a charge of −1, though one there may be stable. It may lie far lower, so any formation energy below may be far too high, and any charge beyond those that were calculated is a guess. As the Fermi level rises through the gap, the defect's charge goes from +1 to 0. (+1/0) lies 2.39 eV above the valence-band top and 0.83 eV below the conduction-band bottom. A missing state could only deepen the donor level.", "At a charge of +1, it has 2 O at 1.15 to 1.23 Å. At a charge of 0, with one unpaired electron and 78% of the atoms' spin on two V, it has 2 O at 1.15 to 1.23 Å.", "Formation energy, not settled: −0.25 eV with the Fermi level in mid-gap (−1.86 eV at the valence-band top and 0.53 eV at the conduction-band bottom), with a chemical potential, counted from the element at 0 K, of −1.15 eV for H, in equilibrium with solid Ba₂P₂O₇ from the Materials Project, solid BaVO₂(PO₄) from the Materials Project, solid BaHPO₄ from the Materials Project and solid BaV(PO₄)₂ from OQMD. By these energies the crystal can't form from O₂ at 1000 K and 1 bar (−1.10 eV for O), so the growth that needs the least of that gas is taken, whether or not it is the best. Steam and other gaseous compounds are counted only as solids at 0 K, so in a crystal that hydrogen reduces easily the true energy is higher. Where the energy is below zero, the defect would form until it had moved the Fermi level. From H₂ gas at 1000 K and 1 bar, whatever else that would form, H⁺ costs −2.29 eV with the Fermi level at the valence-band top.", "At a charge of 0 the defect can capture a hole from the valence-band top, which frees 2.39 eV. Its luminescence isn't settled, since its levels aren't, so these numbers are only for information. The atoms then move, by 1.5 amu^½ Å in mass-weighted distance, and give 0.64 eV to phonons, so the emission peaks at 1.75 eV. Of that relaxation, 0.35 eV is the correction for the cell's size, mostly for the ions' polarisation beyond it. The motion and its forces are only those within the cell. By the forces that set off that motion, the phonons' mean energy is 100 meV, and so the Huang–Rhys factor is 6.4. That makes the band 0.59 eV wide at half its height in the cold, and 0.61 eV at 300 K. The two states' parabolas cross 1.2 eV up, which is the classical barrier to capture without light. Any error in HSE06's gap passes into these energies.", "At a charge of −1 at least one starting structure didn't settle, or rearranged the whole cell, and is left out."], "on_the_method": {"known_error": "This sort of defect wasn't checked systematically, but donors' levels deeper than 0.1 eV were 0.4 eV from measured ones on average, and anion vacancies' 0.6 eV; formation energies were 0.5 eV off for Schottky and Frenkel pairs, nearly all in halides, and a like calculation of neutral oxygen vacancies was 0.8 eV off."}}, "run_times": {"this_property": ["Our DFT code, r²SCAN single point (27 atoms, 36 k-points): 8 s on 16 vCPUs (Intel Xeon).", "Our DFT code, HSE06 single point with band energies (27 atoms, 36 k-points, bands at 3 k-points): 7.8 min on 32 vCPUs (Intel Xeon).", "Our DFT code, r²SCAN single point with band energies (27 atoms, 63 k-points, bands at 4 k-points): 11 s on 16 vCPUs (Intel Xeon).", "Our DFT code, r²SCAN DFPT Γ-point phonons, permittivity and Born charges with their ground state (27 atoms, 48 k-points, further k-points of its own for the field's response): 2.3 min on 16 vCPUs (Intel Xeon).", "pydefect, finite-size charge corrections, 10 runs: 2 to 3 s each on 4 vCPUs, summing to 22 s.", "Its runs, timed or not, include those on the perfect crystal, and any on an element, but not those behind its hull of competing phases."]}}